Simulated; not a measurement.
{"formula": "Sc3GaTe2", "space_group": "C2/m", "property": "orbital make-up of the electronic states", "method": {"name": "r²SCAN, with Löwdin's projections of the states", "program": "our DFT code", "known_error": "In our tests on 61 crystals, our DFT code and VASP agreed within 0.05 eV on a centre and 1 point on a share nine times in ten, but another choice of orbitals often changes a share by 10 to 60% of itself, and typically moves a centre by 0.1 eV, or by 0.3 for an early metal's d and 0.7 for a metal's p."}, "notes": ["Our DFT code projects the states on free atoms' orbitals, made orthogonal by Löwdin's method, and our own script averages over energy, so counts and shares are approximate.", "A shell's centre is the mean energy of the middle 80% of its filled states, over all its element's atoms, and its marks are the means around their 10% and 90% points. Its count includes its share of the bonds, so a formally empty shell has one too.", "Energies are from the Fermi level, and states are counted down to −17 eV. A shell may have gaps between its marks, so its centre is a mean and needn't be a level. Weight in a distant band can pull a mark far out, and the centre too.", "Densities of states are of both spins, and are converged to about 5%, except beside narrow peaks and in dips. Those at the Fermi level are averaged over about 0.1 eV, so beside a steep edge they take in its tail.", "The rest of the states lies in shells that aren't named, such as most elements' outer s, or in no orbital, as between the atoms. Most metals' empty p shells aren't projected on, so their neighbours' counts and shares take in part of that weight.", "The d shell of Sc is wide enough to take in part of the neighbours' states, so its weight in the filled states and at the Fermi level can be too high.", "These states are calculated without spin–orbit coupling, which would split Te 5p."], "structure": {"cell": {"a": 7.053, "b": 12.223, "c": 7.164, "beta": 109.22}, "sites": [["Sc", "4i", 0.2794, 0, 0.7776], ["Sc", "8j", 0.2474, 0.3235, 0.7733], ["Ga", "4g", 0, 0.3322, 0], ["Te", "2a", 0, 0, 0], ["Te", "2d", 0, 0.5, 0.5], ["Te", "4h", 0, 0.1606, 0.5]], "relaxed_in": "r²SCAN", "starting_structure": "a calculated one from the Alexandria database"}, "values": {"filled_shells": {"Sc 3d": {"electrons_per_atom": 1.8, "centre_eV": -2.03, "lower_mark_eV": -6.1, "upper_mark_eV": -0.3}, "Ga 4s": {"electrons_per_atom": 1.3, "centre_eV": -5.97, "lower_mark_eV": -6.8, "upper_mark_eV": -4.1}, "Ga 4p": {"electrons_per_atom": 2.8, "centre_eV": -1.17, "lower_mark_eV": -4.2, "upper_mark_eV": -0.3}, "Te 5s": {"electrons_per_atom": 1.7, "centre_eV": -12.11, "lower_mark_eV": -12.6, "upper_mark_eV": -11.0}, "Te 5p": {"electrons_per_atom": 4.7, "centre_eV": -3.73, "lower_mark_eV": -5.1, "upper_mark_eV": -2.3}}, "states_at_the_fermi_level_per_eV_per_atom": 0.21, "mean_states_per_eV_per_atom_in_ranges_from_the_fermi_level": {"−1.5 to 0 eV": 0.63, "−0.3 to 0 eV": 0.38, "0 to 0.3 eV": 0.2, "0 to 1.5 eV": 0.57}, "shares_at_the_fermi_level_percent": {"Sc 3d": 65, "Ga 4p": 21, "Te 5p": 10, "the rest": 3}, "states_at_the_fermi_level_per_eV_per_atom_of_its_element": {"Sc 3d": 0.27, "Ga 4s": 0.001, "Ga 4p": 0.26, "Te 5s": 0.001, "Te 5p": 0.06}}, "ground_state": {"method": "r²SCAN", "program": "our DFT code", "energy_above_hull_meV_per_atom": 48, "magnetic_order": "none"}, "notes_on_the_results": {"notes": ["Within 1.5 eV of the Fermi level the density of states, per eV and atom and averaged over about 0.1 eV, is highest (1.25) at the upper end of that range. Within 1.5 eV of the Fermi level it is lowest (0.19) at +0.10 eV."]}, "run_times": {"this_property": ["Our DFT code, r²SCAN single point with density of states (12 atoms, 6×6×6 k-mesh, 1,210-point k-mesh for the density of states): 48 s on 16 vCPUs (AMD EPYC)."]}}